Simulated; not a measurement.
{"formula": "PbO2", "space_group": "P4_2/mnm", "property": "relaxed structure and ground state", "method": {"name": "HSEsol", "program": "dft", "in_general": "The crystal is relaxed with density functional theory in a plane-wave PAW code, using HSEsol, a hybrid of PBEsol with a quarter of exact exchange at short range, with spin. DFT starts from a learned potential's guess (PET-MAD or PET-OMat) where that lies near the starting structure, and from the starting structure too where the guess goes far. A few collinear magnetic orders are tried wherever a moment survives, and the relaxation keeps the starting symmetry unless such an order lowers it. All this is at 0 K, for perfectly ordered crystals, without zero-point energy, spin–orbit coupling, a Hubbard U or long-range dispersion forces. Here r²SCAN relaxes each crystal first and searches its magnetic orders. HSEsol then relaxes it again on a coarser k-mesh, and its energy is corrected to the usual mesh by the change that r²SCAN shows between the two. In HSE06, where we tested it, that leaves an error of about 2 meV per atom in an insulator, and up to 20 in a metal. Where both functionals give a crystal no moments and a gap of over 0.15 eV, and r²SCAN shows that the coarser mesh displaces its structure, that is corrected in the same way.", "caveats": ["HSEsol keeps HSE06's screening length, which HSE06's authors chose partly by its agreement with 13 solids' measured band gaps, and this crystal may have been among them."]}, "structure": {"cell": {"a": 4.923, "c": 3.347}, "sites": [["Pb", "2a", 0, 0, 0], ["O", "4f", 0.3072, 0.3072, 0]], "relaxed_in": "HSEsol", "starting_structure": "a measured one from the Crystallography Open Database", "before_relaxation": {"space_group": "P4_2/mnm", "cell": {"a": 4.958, "c": 3.388}, "sites": [["Pb", "2a", 0, 0, 0], ["O", "4f", 0.3072, 0.3072, 0]]}}, "values": {"volume_Å3_per_atom": 13.52, "density_g_per_cm3": 9.79, "formation_energy_eV_per_atom": -0.829, "band_gap_eV": 0.31, "least_direct_gap_eV": 0.47, "magnetic_order": "none"}, "measured": ["Measured at an unlisted temperature: a = 4.958 Å and c = 3.388 Å (Bolzan et al., Acta Crystallographica B, 1997; COD 9014175). The relaxed volume is 2.6% smaller. In the measured cell, the relaxed fractional coordinates put every atom within 0.01 Å of its measured place."], "notes_on_the_results": {"notes": ["Relaxed PbO₂: space group P4_2/mnm, 6 atoms in the primitive cell, 13.52 Å³ per atom, 9.79 g/cm³", "Neighbours: Pb has 6 O (2 at 2.14 and 4 at 2.15 Å) [PbO₆ octahedron, angles 77 to 103°]. O has 3 Pb (1 at 2.14 and 2 at 2.15 Å). The shortest Pb–Pb distance is 3.35 Å.", "Formation energy: −0.829 eV per atom, from fcc Pb (space group Fm-3m) and O₂ molecules.", "Magnetism: no moments.", "r²SCAN had relaxed the crystal to 14.10 Å³ per atom.", "Band gap (HSEsol): 0.31 eV, indirect, from R to Γ. The least direct gap is 0.47 eV, at Γ. On this structure r²SCAN has no gap."]}, "run_times": {"this_calculation": ["r²SCAN single point, 7 runs (6 atoms): from 4 s (432 k-points) to 9 s (980 k-points) on 4 vCPUs, summing to 39 s.", "r²SCAN relaxation (6 atoms, 192 k-points, 6 steps): 8 s on 4 vCPUs (Intel Xeon Platinum 8375C).", "HSEsol relaxation (6 atoms, 128 k-points, 5 steps): 39 s on 16 vCPUs (AMD EPYC).", "r²SCAN single point with band energies, 3 runs (6 atoms, 512 k-points): from 7 s (bands at 40 k-points) to 12 s (bands at 251 k-points) on 4 vCPUs (Intel Xeon), summing to 26 s.", "r²SCAN single point with band energies (6 atoms, 512 k-points, bands at 812 k-points): 6 s on 16 vCPUs (AMD EPYC).", "HSEsol single point with band energies, 2 runs (6 atoms, 250 k-points): 19 s (bands at 3 k-points) and 39 s (bands at 7 k-points) on 16 vCPUs.", "Together these used 32 vCPU-minutes."]}}